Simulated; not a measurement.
{"formula": "Ca2CuAu2", "space_group": "Immm", "property": "electric field gradients and quadrupole couplings", "method": {"name": "r²SCAN", "program": "dft", "known_error": "These runs use's own PAW data, which differ from the ground state's."}, "notes": ["The gradients are for atoms at rest. Vzz is the tensor's principal value of largest size. A coupling is the size of eQVzz/h, for the isotope's tabulated quadrupole moment Q (Stone, IAEA, INDC(NDS)-0833, 2021).", "Spin–orbit coupling is left out, which can move the gradients at and beside Au. In our tests it moved some heavy elements' by next to nothing, and Bi's in Bi₂Se₃ by over half."], "caution": "Some of these results are doubtful; see the notes after them.", "structure": {"cell": {"a": 4.17, "b": 6.135, "c": 8.668}, "sites": [["Ca", "4i", 0, 0, 0.2971], ["Cu", "2b", 0, 0.5, 0.5], ["Au", "4g", 0, 0.2626, 0]], "relaxed_in": "r²SCAN", "starting_structure": "a calculated one from the Alexandria database"}, "values": {"sites": {"Ca": {"Vzz_1e21_V_per_m2": -1.46, "asymmetry": 0.35, "isotope": "43Ca", "quadrupole_coupling_size_MHz": 1.44, "highest_NQR_line_MHz": 0.305}, "Cu": {"Vzz_1e21_V_per_m2": 5.36, "asymmetry": 0.01, "isotope": "63Cu", "quadrupole_coupling_size_MHz": 28.5, "highest_NQR_line_MHz": 14.2}, "Au": {"Vzz_1e21_V_per_m2": 29.9, "asymmetry": 0.2, "Vzz_axis": "along c", "isotope": "197Au", "quadrupole_coupling_size_MHz": 395, "highest_NQR_line_MHz": 199}}}, "ground_state": {"method": "r²SCAN", "program": "dft", "energy_above_hull_meV_per_atom": 82, "magnetic_order": "none"}, "notes_on_the_results": {"notes": ["By Löwdin's projections in the DFT code, Au's d orbitals hold 9.70 electrons, and dxy + dx²−y² − (dxz + dyz)/2 − dz² is +0.01, with z along the axis of Vzz. These counts move charge from anions to cations, so they compare only between sites with like neighbours, and to about 0.03 electron. A positive imbalance makes Vzz more positive, but uneven p orbitals, which aren't counted, often outweigh it.", "The gradient at Au is less sure than the known error says. Those of linear gold(I) were 11 to 38% too small, and those of square-planar gold(III) up to 1.9 mm/s off, most of all where the measured one is near zero.", "At Ca and Cu, a coarser mesh of k-points may change the gradient by up to a quarter, or by 0.04 × 10²¹ V/m² where it is small."]}, "run_times": {"this_property": ["r²SCAN single point with electric field gradients (5 atoms, 3,600 k-points): 2.2 min on 4 vCPUs (Intel Xeon).", "r²SCAN single point with electric field gradients on a coarser k-mesh as a check (5 atoms, 1,728 k-points): 17 s on 4 vCPUs (Intel Xeon).", "r²SCAN single point (5 atoms, 768 k-points): 21 s on 4 vCPUs (AMD EPYC).", "Together these used 11 vCPU-minutes."]}}